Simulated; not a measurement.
{"formula": "Ta3NiB7", "space_group": "Cmcm", "property": "electric field gradients and quadrupole couplings", "method": {"name": "r²SCAN", "program": "our DFT code", "known_error": "In our tests on 74 crystals, 83 quadrupole couplings of various elements lay typically 10% from the measured ones, and within 25% four times in five, though small ones can be far off."}, "notes": ["The gradients are for atoms at rest. Vzz is the tensor's principal value of largest size. A coupling is the size of eQVzz/h, for the isotope's tabulated quadrupole moment Q (Stone, IAEA, INDC(NDS)-0833, 2021). A site's number counts its element's sites in the structure's order.", "Spin–orbit coupling is left out, which can move the gradients at and beside Ta. In our tests it moved some heavy elements' by next to nothing, and Bi's in Bi₂Se₃ by over half.", "The gradient at Ni is less sure than the known error says. In our repeats of gradients over 0.3 × 10²¹ V/m² that passed our other checks, our DFT code's and VASP's sizes differed by over a quarter at 17 of 48 sites of Ni and 12 of 44 of Ir, against 4% of all others."], "caution": "Some of these results are doubtful; see the notes after them.", "structure": {"cell": {"a": 3.189, "b": 14.317, "c": 8.7}, "sites": [["Ta", "4c", 0, 0.2482, 0.25], ["Ta", "8f", 0, 0.1077, 0.5543], ["Ni", "4c", 0, 0.0492, 0.25], ["B", "4c", 0, 0.4282, 0.25], ["B", "8f", 0, 0.2723, 0.5327], ["B", "8f", 0, 0.367, 0.6506], ["B", "8f", 0, 0.4856, 0.5935]], "relaxed_in": "r²SCAN", "starting_structure": "a calculated one from the Alexandria database"}, "values": {"sites": {"Ta1": {"Vzz_1e21_V_per_m2": -3.0, "asymmetry": 0.84, "isotope": "181Ta", "quadrupole_coupling_size_MHz": 230, "highest_NQR_line_MHz": 45.5}, "Ta2": {"Vzz_1e21_V_per_m2": -4.67, "asymmetry": 0.09, "isotope": "181Ta", "quadrupole_coupling_size_MHz": 358, "highest_NQR_line_MHz": 76.7}, "Ni": {"Vzz_1e21_V_per_m2": -1.45, "asymmetry": 0.39, "isotope": "61Ni", "quadrupole_coupling_size_MHz": 5.67, "highest_NQR_line_MHz": 2.91}, "B1": {"Vzz_1e21_V_per_m2": -0.44, "asymmetry": 0.63, "Vzz_axis": "along c", "isotope": "11B", "quadrupole_coupling_size_MHz": 0.432, "highest_NQR_line_MHz": 0.23}, "B2": {"Vzz_1e21_V_per_m2": -0.53, "asymmetry": 0.09, "Vzz_axis": "towards a neighbouring B", "isotope": "11B", "quadrupole_coupling_size_MHz": 0.517, "highest_NQR_line_MHz": 0.259}, "B3": {"Vzz_1e21_V_per_m2": 0.65, "asymmetry": 0.27, "Vzz_axis": "along a", "isotope": "11B", "quadrupole_coupling_size_MHz": 0.64, "highest_NQR_line_MHz": 0.324}, "B4": {"Vzz_1e21_V_per_m2": -0.46, "asymmetry": 0.92, "Vzz_axis": "at 25° to its shortest bond (to B)", "isotope": "11B", "quadrupole_coupling_size_MHz": 0.449, "highest_NQR_line_MHz": 0.254}}}, "ground_state": {"method": "r²SCAN", "program": "our DFT code", "energy_above_hull_meV_per_atom": 132, "magnetic_order": "none"}, "notes_on_the_results": {"notes": ["By Löwdin's projections, B2's p orbital along the axis of Vzz holds 0.89 electrons, and the two across it 0.88 each on average; B3's p orbital along the axis of Vzz holds 0.91 electrons, and the two across it 0.89 each on average; B4's p orbital along the axis of Vzz holds 0.89 electrons, and the two across it 0.90 each on average. These counts move charge from anions to cations, so they compare only between sites with like neighbours, and to about 0.03 electron. In our tests an imbalance of under 0.2 electron followed the gradient poorly.", "At Ta1, Ta2 and Ni, a coarser mesh of k-points may change the gradient by up to a quarter, or by 0.04 × 10²¹ V/m² where it is small.", "Where the asymmetry is near 1, Vzz's sign and axis say little."]}, "run_times": {"this_property": ["Our DFT code, r²SCAN single point with electric field gradients, 2 runs (22 atoms): 13 s (540 k-points) and 14 s (1,120 k-points) on 16 vCPUs.", "Our DFT code, r²SCAN single point (22 atoms, 540 k-points): 20 s on 16 vCPUs (Intel Xeon).", "Together these used 13 vCPU-minutes."]}}